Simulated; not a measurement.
{"formula": "LaCuMgFeO6", "space_group": "Pc", "property": "surface energy and band edges", "of": {"face": "(0 0 1)", "terminations": ["0.5 O (out of 2 O), with O at 1.29 Å, LaMg at 1.50 Å, O at 1.70 Å, 2 O at 2.98 Å, CuFe at 3.44 Å, 2 O at 3.88 Å, O at 5.20 Å, LaMg at 5.41 Å, O at 5.61 Å, 2 O at 6.89 Å and CuFe at 7.35 Å beneath it as cut", "1.5 O (out of 2 O), with CuFe at 0.43 Å, 2 O at 0.89 Å and O at 2.16 Å beneath it as cut"]}, "method": {"name": "r²SCAN on a slab", "program": "dft"}, "notes": ["The cut shares one plane's atoms unevenly between the two sides, and a face that ends in a whole plane can have very different values.", "The cut breaks 11.0 La–O (2.44 to 2.80 Å), 5.5 Cu–O (1.98 to 2.28 Å), 5.5 Fe–O (1.81 to 1.91 Å) and 5.5 Mg–O (2.23 to 2.24 Å) bonds per nm², for the two new faces together.", "The slab's two sides differ, so its energy and stress are their means, and any pair of numbers is in the order of the terminations.", "The slab is bare and stoichiometric. A learned potential (PET-OMat) chose its cut and starting positions, from which r²SCAN relaxed it, with its middle held.", "The remaining notes are on the crystal's structure and ground state.", "r²SCAN binds monovalent Cu in oxides too weakly against divalent Cu and the metal, by about 0.1 eV for each Cu atom in our test against measurement. So it makes Cu₂O unstable against CuO and Cu, though the real one is stable.", "r²SCAN can choose the wrong magnetic order, or give one to a crystal that really has none."], "caution": "Some of these results are doubtful; see the notes after them.", "structure": {"cell": {"a": 5.151, "b": 5.315, "c": 9.368, "beta": 123.4}, "sites": [["La", "2a", 0, 0.2164, 0], ["Cu", "2a", 0.2421, 0.2442, 0.7491], ["Mg", "2a", 0.4528, 0.3064, 0.4957], ["Fe", "2a", 0.7417, 0.2567, 0.2518], ["O", "2a", 0.0365, 0.4899, 0.8118], ["O", "2a", 0.0922, 0.0538, 0.3064], ["O", "2a", 0.4296, 0.4921, 0.1982], ["O", "2a", 0.4907, 0.0386, 0.6898], ["O", "2a", 0.5831, 0.293, 0.0255], ["O", "2a", 0.8261, 0.2369, 0.472]], "relaxed_in": "r²SCAN", "starting_structure": "a calculated one from the Alexandria database", "slab": {"atoms": 120, "thickness_A": 23.5, "surface_cell": {"a": 5.31, "b": 10.3, "gamma": 90.0}}}, "values": {"mean_surface_energy_J_per_m2": null, "ionisation_energy_eV": null, "electron_affinity_eV": null}, "ground_state": {"method": "r²SCAN", "program": "dft", "energy_above_hull_meV_per_atom": 81, "magnetic_order": "antiferromagnetic"}, "notes_on_the_results": {"notes": ["Those differ slightly, which adds to the error of any difference between the runs, and can by itself fail a check.", "The slab, or the cell that it's set against, may not have kept the crystal's state of spins and orbitals, since the slab has under a quarter of that cell's gap. More than 3.5 Å below the face, neighbouring atoms move 0.5 Å against each other as the slab relaxes, so it may no longer be a piece of this crystal. So its figures are unreliable, and none is given as a value.", "In r²SCAN+U (U = 2.5 eV on Fe) the crystal has a gap of 0.22 eV. Here it's relaxed and cut without the U, which our slabs keep only for closed shells, or for magnets with a clear gap. The slab's d or f electrons may still have settled in other orbitals than the crystal's, which isn't checked directly.", "The remaining notes are on the crystal's structure and ground state.", "In rougher runs, whose k-points may differ, another magnetic order lies only 3.5 meV per Cu or Fe atom above the one that is given, and has a gap in r²SCAN that is about 0.3 eV narrower.", "Without a U, the gap in r²SCAN of a compound with moments on an open d shell can be several times too narrow."], "on_the_method": {"known_error": "None applies, since it gives no value."}}, "run_times": {"this_property": ["The learned potential PET-OMat, first guess at the structure, which DFT may not use (40 atoms): 11 s on 4 vCPUs (Intel Xeon).", "The learned potential PET-OMat, screening and relaxations of candidate slabs, 5 runs: from 7 s (at most 96 atoms) to 10 min (at most 200 atoms, 11 faces) on 16 vCPUs (AMD EPYC), summing to 17 min.", "r²SCAN single point, 20 runs (spin-polarised): from 57 s (40 atoms, 90 k-points) to 18 min (240 atoms, 6 k-points, cell with vacuum) on 16 vCPUs, summing to 2.1 h.", "r²SCAN single point, 6 runs (spin-polarised, cell with vacuum): from 5.0 min (120 atoms, 66 k-points) to 24 min (240 atoms, 24 k-points) on 32 vCPUs, summing to 71 min.", "r²SCAN relaxation in a fixed cell, 10 runs (spin-polarised, cell with vacuum): from 4.5 min (120 atoms, 9 k-points, 8 steps) to 15 min (80 atoms, 28 k-points, 11 steps) on 16 vCPUs, summing to 1.7 h.", "r²SCAN relaxation in a fixed cell, 4 runs (spin-polarised, cell with vacuum): from 7.0 min (240 atoms, 6 k-points, 5 steps) to 25 min (240 atoms, 12 k-points, 5 steps) on 32 vCPUs, summing to 52 min.", "r²SCAN single point with band energies (240 atoms, 24 k-points, bands at 14 k-points, spin-polarised, cell with vacuum): 19 min on 32 vCPUs (AMD EPYC).", "r²SCAN single point with band energies, 5 runs (spin-polarised): from 16 s (40 atoms, 48 k-points, bands at 1 k-point) to 17 min (160 atoms, 9 k-points, bands at 14 k-points, cell with vacuum) on 16 vCPUs, summing to 45 min.", "HSE06 single point with band energies (40 atoms, 16 k-points, bands at 3 k-points, spin-polarised): 2.4 min on 16 vCPUs (Intel Xeon).", "HSE06 single point, 3 runs (spin-polarised, cell with vacuum): from 8.4 min (80 atoms, 8 k-points) to 33 min (120 atoms, 4 k-points) on 16 vCPUs, summing to 55 min.", "r²SCAN relaxation in a fixed cell (120 atoms, 9 k-points, spin-polarised, cell with vacuum, 12 steps): 3.8 h on 16 vCPUs (Intel Xeon).", "Together these used 228 vCPU-hours.", "These runs were for 6 cuts of its faces together."]}}